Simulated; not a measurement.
{"formula": "SrZn2As2", "space_group": "Pnma", "property": "refractive index and optical absorption", "method": {"name": "r²SCAN by independent particles, moved to HSE06's gap, without excitons, local fields, phonons or spin–orbit coupling", "program": "dft", "known_error": "In our tests on 54 crystals with direct gaps over 1.2 eV, it missed the refractive index measured below the gap by 3% on average, while Abbe numbers were about a quarter too high, and absorption near the edge was often only half the measured."}, "notes": ["The onsets share the error of HSE06's gap. In our tests on 150 semiconductors to which it gave 1 to 4 eV, HSE06 missed the measured gap by 0.3 eV on average, and was up to about 1 eV too narrow in ionic ones."], "caution": "Some of these results are doubtful; see the notes after them.", "values": {"refractive_index_at_long_wavelengths": 3.39, "electronic_permittivity": 11.5, "refractive_index_at_589_nm": 4.13, "refractive_index_at_589_nm_by_polarisation": {"along a": 4.4, "along b": 3.65, "along c": 4.29}, "birefringence_at_long_wavelengths": 0.138, "birefringence_at_589_nm": 0.747, "abbe_number": null, "onset_of_direct_absorption_at_1_per_μm_eV": 1.55, "onset_above_band_gap_eV": 0.43, "onset_of_direct_absorption_at_10_per_μm_eV": 2.15, "direct_absorption_at_589_nm_per_μm": 8.6, "efficiency_of_an_ideal_solar_cell_0.5_μm_thick_by_direct_absorption_percent": 21.0}, "structure": {"cell": {"a": 9.914, "b": 4.135, "c": 10.708}, "sites": [["Sr", "4c", 0.2497, 0.25, 0.1824], ["Zn", "4c", 0.4089, 0.25, 0.4508], ["Zn", "4c", 0.4459, 0.25, 0.8897], ["As", "4c", 0.0207, 0.25, 0.8319], ["As", "4c", 0.1599, 0.25, 0.4687]], "relaxed_in": "r²SCAN", "starting_structure": "a calculated one from the Alexandria database"}, "ground_state": {"method": "r²SCAN", "program": "dft", "energy_above_hull_meV_per_atom": 29, "magnetic_order": "none"}, "notes_on_the_results": {"notes": ["Every transition is moved up by 0.26 eV, which makes the least direct gap 1.11 eV, as in HSE06. That is also its band gap.", "The transition across r²SCAN's least direct gap, at Γ, is forbidden or nearly so: its Kane energy 2|p|²/m is under 0.01 eV. The first transition at that point whose mean Kane energy is 1 eV or more lies 0.36 eV higher.", "Direct absorption that is under 1 per μm, but can still matter in a thick piece, begins at the least direct gap of 1.11 eV.", "Some polarisation reaches 1 per μm at 1.51 eV, and at 1.77 eV all of them do, a spread of 0.25 eV. By axis, it is first reached at 1.51 eV along a, 1.52 eV along b and 1.77 eV along c.", "Up to 8 eV, the mean ε₂, smoothed by 0.1 eV, has a peak of 20 at 3.6 eV.", "Light of 589 nm lies above the direct gap, so the index there is the real part of a complex one, which we haven't tested and which can change fast with the wavelength. The mean index rises by 0.4073 from 656 to 486 nm, for an Abbe number of 7.7, which doesn't count, since the crystal absorbs at or near those wavelengths.", "Sunlight (AM1.5G) offers 44.0 mA/cm² above the band gap of 1.11 eV, of which a film 500 nm thick on a mirror, with no reflection at its front, absorbs 28.2. With only the radiative loss of a perfect absorber with that gap, a film's efficiency would be 21.0%.", "Spin–orbit coupling, which is left out, narrows the band gap by 0.09 eV, and may move the onsets by as much.", "The remaining notes are on the crystal's structure and ground state.", "The crystal lies 29 meV per atom above another structure of this formula, one from the Materials Project in space group P-3m1.", "At its size, the gap in r²SCAN is typically 20 to 40% too narrow, by our tests, and can be under half the real one."]}, "run_times": {"this_property": ["HSE06 single point with band energies (20 atoms, 63 k-points, bands at 4 k-points): 40 s on 32 vCPUs (AMD EPYC).", "r²SCAN single point with independent-particle optics (20 atoms, 84 k-points, 42-point k-mesh for the optics, 231 bands, k·p interpolation between the k-points): 3.6 min on 4 vCPUs (AMD EPYC).", "r²SCAN single point with independent-particle optics (20 atoms, 84 k-points, 1 k-point for the optics, 49 empty bands): 71 s on 4 vCPUs (AMD EPYC).", "Together these used 40 vCPU-minutes."]}}